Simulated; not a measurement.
{"material": "amorphous In₃₇Sn₃₆Zn₂₇ oxide", "family": "amorphous oxide semiconductors", "design": {"base": "Zn", "second": "Sn", "second_percent": 36, "third": "In", "third_percent": 37, "fourth": null, "fourth_percent": 0}, "nominal_atomic_percent": {"In": 14.54, "O": 60.71, "Sn": 14.15, "Zn": 10.61}, "method": "One cell of this glass, which learned potentials quenched from the melt and DFT then relaxed. One cell's values scatter about the glass's. Springs kept the hot anions from pairing. So fast a quench leaves more disorder than a real glass has, and the composition may really crystallise or unmix. VASP then calculated the cells in r²SCAN+rVV10 at one k-point, without spin. A cell counts as relaxed if no force is over 0.15 eV/Å. A learned potential proposes how the ions follow a strain or a field, and directions in which it slides are pinned. That can leave one cell's modulus a fifth too high. The moduli are Voigt's averages, an upper bound. Neighbours are counted within 1.32 times the cation's usual distance to its three nearest anions, and their means are over the cations. The mean bond length averages each kind of bond's median. The formation energy is from the elements' crystals and molecules, whose runs had their own cutoff and k-meshes, with no correction. The electrons' responses are plain r²SCAN's. ε∞ is from our DFT code, by perturbation theory on a 3×3×3 mesh, with the cells as VASP had relaxed them. The ions' part of κ is VASP's, with Born charges from a finite field at one k-point. The spectrum is VASP's, of independent electrons on a 3×3×3 mesh, with the empty bands raised by HSE06's shift. Tauc's line is fitted where α is 30,000 to 200,000 per cm, and no gap is given where it ends well below the cells' lowest transitions. The index is at 633 nm, from our DFT code's ε∞, with that spectrum's dispersion.", "check_against_measurements": {"summary": "Against measurements on dense films and bulk glasses of oxides and oxynitrides, this method's mean error, and its root-mean-square error in a change, were: density 1% low and 5% (45 cases); Young's modulus 18% low and 21% (29 cases); index 1% high and 3% (34 cases); dielectric constant κ 3% low and 37% (76 cases); Tauc gap 13% low and 23% (31 cases, and 1 with no value). Over amorphous materials of all sorts, they were 1% high and 2% for 50 bond lengths, and 1% high and 13% for 53 coordination numbers. No formation energy or thermal conductivity was compared. Those cases had ε∞ from VASP's finite field at one k-point, so the index and κ with our DFT code's ε∞ haven't been compared with measurements.", "properties": {"density": {"bar": "met", "least_change_taken_as_resolved": "12%"}, "Young's modulus": {"bar": "missed, with an error in a change of 21% (23% among films), against a bar of 11% and 64% for predicting no change", "least_change_taken_as_resolved": "26%"}, "refractive index": {"bar": "missed, with an error in a change of 4.1% among films, against a bar of 3.5% and 19% for predicting no change", "least_change_taken_as_resolved": "7%"}, "dielectric constant κ": {"bar": "missed, with an error in a change of 37% (45% among films), against a bar of 15% and 90% for predicting no change", "least_change_taken_as_resolved": "57%"}, "mean bond length": {"bar": "missed, with an error in a change of 2.7% among films, against a bar of 2% and 22% for predicting no change", "least_change_taken_as_resolved": "4%"}, "mean coordination number": {"bar": "missed, with an error in a change of 13% (15% among films), against a bar of 10% and 69% for predicting no change", "least_change_taken_as_resolved": "17%"}}}, "atoms_in_the_cell": {"In": 16, "O": 63, "Sn": 14, "Zn": 11}, "density_g_per_cm3": 6.556, "youngs_modulus_gpa": 126.37, "mean_coordination": 5.439, "mean_bond_length_angstrom": 2.091, "formation_energy_ev_per_atom": -1.75, "static_dielectric_constant": 14.682, "refractive_index": 2.148, "bulk_modulus_gpa": 128.853, "shear_modulus_gpa": 47.275, "electronic_dielectric_constant": 4.361, "hse06_gap_between_levels_at_gamma_ev": 2.338, "failures": [], "structure_from_the_learned_potential": {"cubic_cell_side_angstrom": 11.002, "positions_angstrom": {"In": [[6.753, 5.84, 6.831], [6.217, 8.8, 7.373], [0.22, 7.792, 3.426], [6.92, 9.82, 10.751], [1.972, 8.623, 6.459], [1.624, 0.263, 8.459], [3.973, 0.12, 5.2], [9.94, 2.247, 3.207], [5.443, 0.893, 8.093], [2.116, 5.195, 4.261], [10.984, 3.734, 8.856], [9.438, 8.243, 6.268], [3.9, 8.492, 9.637], [6.088, 1.279, 2.659], [5.879, 4.056, 10.411], [4.327, 7.398, 4.586]], "O": [[3.316, 9.187, 4.92], [2.227, 6.948, 8.943], [6.756, 10.753, 3.921], [1.487, 4.025, 10.394], [2.245, 7.064, 3.178], [7.661, 1.261, 7.251], [8.4, 0.139, 10.099], [2.415, 3.871, 2.415], [9.969, 9.865, 1.757], [3.634, 1.204, 9.439], [9.268, 2.626, 9.376], [7.195, 6.056, 2.81], [0.735, 10.343, 10.212], [2.15, 1.302, 1.076], [0.22, 5.908, 4.716], [4.608, 1.88, 6.401], [3.168, 7.197, 0.278], [10.44, 3.86, 1.877], [7.529, 8.881, 1.638], [5.882, 0.382, 0.783], [6.966, 3.826, 6.168], [9.133, 8.339, 10.102], [0.687, 0.912, 3.304], [2.763, 6.713, 5.957], [8.713, 3.954, 3.772], [0.004, 2.903, 5.078], [2.0, 0.67, 5.954], [3.546, 9.818, 0.367], [4.652, 2.757, 0.815], [4.781, 7.362, 8.04], [4.023, 0.879, 3.234], [2.795, 9.624, 8.077], [4.351, 5.315, 3.963], [8.992, 8.55, 4.132], [5.67, 10.033, 9.064], [10.281, 5.693, 9.404], [8.248, 1.163, 2.111], [1.383, 9.31, 2.175], [2.898, 3.34, 4.973], [10.054, 6.71, 2.065], [1.523, 4.771, 7.447], [1.414, 2.29, 8.225], [5.679, 3.135, 3.505], [6.194, 7.483, 5.526], [10.738, 0.04, 7.326], [5.246, 5.38, 0.941], [9.327, 0.468, 4.521], [10.587, 1.584, 0.761], [4.801, 5.001, 6.675], [3.981, 4.641, 9.372], [9.556, 4.007, 7.211], [8.704, 6.256, 5.701], [7.243, 4.942, 8.873], [8.183, 9.729, 6.908], [7.777, 7.365, 7.885], [5.907, 7.968, 10.632], [4.894, 8.026, 2.603], [0.031, 8.126, 7.621], [0.339, 9.144, 5.147], [7.723, 3.526, 0.74], [5.55, 10.506, 6.414], [6.351, 2.452, 9.187], [7.96, 6.206, 0.402]], "Sn": [[0.625, 10.913, 1.2], [8.685, 1.83, 0.149], [4.986, 3.532, 5.38], [9.824, 4.584, 5.319], [8.797, 5.011, 1.939], [6.269, 7.122, 1.368], [8.483, 6.489, 9.512], [3.078, 8.385, 1.811], [3.965, 0.801, 0.397], [0.176, 0.212, 5.288], [3.387, 5.833, 7.741], [7.846, 3.121, 7.922], [4.417, 4.172, 2.272], [8.459, 10.195, 3.027]], "Zn": [[9.34, 8.11, 1.003], [1.016, 3.159, 1.02], [7.66, 7.154, 4.243], [2.397, 5.684, 10.552], [2.908, 3.043, 9.309], [10.715, 9.045, 9.321], [1.631, 2.793, 6.334], [2.4, 1.968, 3.275], [8.974, 0.114, 8.183], [7.409, 0.122, 5.709], [0.553, 6.358, 8.105]]}}, "structure_relaxed_by_dft": {"cubic_cell_side_angstrom": 10.98, "positions_angstrom": {"In": [[6.737, 5.836, 6.818], [6.218, 8.793, 7.347], [0.209, 7.77, 3.43], [6.933, 9.774, 10.701], [1.971, 8.616, 6.433], [1.633, 0.267, 8.441], [3.976, 0.123, 5.172], [9.904, 2.233, 3.182], [5.433, 0.896, 8.08], [2.113, 5.181, 4.247], [10.974, 3.733, 8.85], [9.417, 8.226, 6.255], [3.904, 8.464, 9.618], [6.071, 1.267, 2.628], [5.868, 4.048, 10.386], [4.329, 7.384, 4.584]], "O": [[3.309, 9.173, 4.878], [2.242, 6.929, 8.95], [6.715, 10.723, 3.91], [1.499, 4.019, 10.379], [2.227, 7.04, 3.168], [7.652, 1.274, 7.22], [8.394, 0.132, 10.062], [2.421, 3.877, 2.403], [9.925, 9.867, 1.735], [3.63, 1.188, 9.416], [9.256, 2.63, 9.362], [7.148, 6.013, 2.809], [0.711, 10.354, 10.186], [2.139, 1.307, 1.056], [0.216, 5.881, 4.696], [4.59, 1.887, 6.398], [3.201, 7.173, 0.307], [10.438, 3.888, 1.91], [7.497, 8.855, 1.637], [5.878, 0.353, 0.757], [6.965, 3.816, 6.152], [9.084, 8.345, 10.086], [0.687, 0.903, 3.296], [2.754, 6.701, 5.939], [8.678, 3.931, 3.774], [10.976, 2.864, 5.077], [2.005, 0.652, 5.948], [3.531, 9.79, 0.375], [4.661, 2.737, 0.82], [4.777, 7.346, 8.0], [4.007, 0.861, 3.196], [2.78, 9.591, 8.07], [4.362, 5.302, 3.963], [8.973, 8.533, 4.125], [5.653, 10.008, 9.044], [10.248, 5.68, 9.411], [8.207, 1.153, 2.098], [1.351, 9.281, 2.156], [2.893, 3.324, 4.957], [9.993, 6.703, 2.093], [1.512, 4.772, 7.426], [1.41, 2.288, 8.215], [5.673, 3.108, 3.501], [6.194, 7.475, 5.511], [10.721, 0.047, 7.309], [5.228, 5.367, 0.932], [9.294, 0.463, 4.505], [10.537, 1.602, 0.79], [4.798, 4.985, 6.667], [3.987, 4.625, 9.35], [9.551, 4.001, 7.207], [8.688, 6.237, 5.686], [7.223, 4.935, 8.852], [8.168, 9.723, 6.874], [7.774, 7.361, 7.865], [5.916, 7.918, 10.576], [4.881, 8.011, 2.603], [0.028, 8.122, 7.605], [0.343, 9.136, 5.127], [7.708, 3.521, 0.739], [5.536, 10.493, 6.397], [6.365, 2.43, 9.192], [7.938, 6.181, 0.406]], "Sn": [[0.614, 10.904, 1.197], [8.646, 1.82, 0.137], [4.988, 3.525, 5.368], [9.805, 4.563, 5.312], [8.768, 4.998, 1.947], [6.245, 7.109, 1.363], [8.452, 6.485, 9.501], [3.061, 8.375, 1.826], [3.957, 0.787, 0.4], [0.17, 0.224, 5.275], [3.376, 5.819, 7.718], [7.839, 3.122, 7.91], [4.424, 4.161, 2.271], [8.422, 10.165, 3.018]], "Zn": [[9.329, 8.103, 1.003], [1.017, 3.173, 1.03], [7.646, 7.126, 4.221], [2.459, 5.651, 10.548], [2.914, 3.022, 9.306], [10.669, 9.055, 9.295], [1.634, 2.79, 6.329], [2.389, 1.971, 3.274], [8.958, 0.123, 8.154], [7.401, 0.152, 5.675], [0.55, 6.368, 8.13]]}}, "run_times": ["r²SCAN response to a field in our DFT code, 4 runs (97 to 104 atoms): 28 to 34 s each on one H100."]}